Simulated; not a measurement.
{"formula": "Ta5W5Mo2", "space_group": "C2/m", "property": "electric field gradients and quadrupole couplings", "method": {"name": "r²SCAN", "program": "dft", "known_error": "In our tests on 74 crystals, 83 quadrupole couplings of various elements lay typically 10% from the measured ones, and within 25% four times in five, though small ones can be far off."}, "notes": ["The gradients are for atoms at rest. Vzz is the tensor's principal value of largest size. A coupling is the size of eQVzz/h, for the isotope's tabulated quadrupole moment Q (Stone, IAEA, INDC(NDS)-0833, 2021). A site's number counts its element's sites in the structure's order.", "Spin–orbit coupling is left out, which can move the gradients at and beside Ta and W. In our tests it moved some heavy elements' by next to nothing, and Bi's in Bi₂Se₃ by over half.", "We haven't compared a gradient at W1, W2 and W3 with measurement, so the known error doesn't cover it."], "caution": "Some of these results are doubtful; see the notes after them.", "values": {"sites": {"Ta1": {"Vzz_1e21_V_per_m2": 6.09, "asymmetry": 0.62, "isotope": "181Ta", "quadrupole_coupling_size_MHz": 467, "highest_NQR_line_MHz": 96.0}, "Ta2": {"Vzz_1e21_V_per_m2": -2.47, "asymmetry": 0.08, "isotope": "181Ta", "quadrupole_coupling_size_MHz": 190, "highest_NQR_line_MHz": 40.6}, "Ta3": {"Vzz_1e21_V_per_m2": 1.45, "asymmetry": 0.59, "isotope": "181Ta", "quadrupole_coupling_size_MHz": 111, "highest_NQR_line_MHz": 22.9}, "W1": {"Vzz_1e21_V_per_m2": -2.17, "asymmetry": 0.89}, "W2": {"Vzz_1e21_V_per_m2": 1.58, "asymmetry": 0.35}, "W3": {"Vzz_1e21_V_per_m2": -3.25, "asymmetry": 0.04}, "Mo": {"Vzz_1e21_V_per_m2": 0.82, "asymmetry": 0.62, "Vzz_axis": "towards a neighbouring Ta", "isotope": "95Mo", "quadrupole_coupling_size_MHz": 0.434, "highest_NQR_line_MHz": 0.122}}}, "structure": {"cell": {"a": 9.671, "b": 4.529, "c": 9.641, "beta": 109.37}, "sites": [["Ta", "2a", 0, 0, 0], ["Ta", "4i", 0.1628, 0, 0.5025], ["Ta", "4i", 0.2547, 0, 0.2507], ["W", "2d", 0, 0.5, 0.5], ["W", "4i", 0.3303, 0, 0.9948], ["W", "4i", 0.4206, 0, 0.7522], ["Mo", "4i", 0.0821, 0, 0.7539]], "relaxed_in": "r²SCAN", "starting_structure": "a calculated one from the Alexandria database"}, "ground_state": {"method": "r²SCAN", "program": "dft", "energy_above_hull_meV_per_atom": 28, "magnetic_order": "none"}, "notes_on_the_results": {"notes": ["At Mo, a coarser mesh of k-points changes the gradient by 7%.", "By Löwdin's projections, Mo's d orbitals hold 5.38 electrons, and dxy + dx²−y² − (dxz + dyz)/2 − dz² is −0.03, with z along the axis of Vzz. These counts move charge from anions to cations, so they compare only between sites with like neighbours, and to about 0.03 electron. A positive imbalance makes Vzz more positive, but uneven p orbitals, which aren't counted, often outweigh it.", "At Ta1, Ta2, Ta3, W1, W2 and W3, a coarser mesh of k-points may change the gradient by up to a quarter, or by 0.04 × 10²¹ V/m² where it is small.", "Where the asymmetry is near 1, Vzz's sign and axis say little."]}, "run_times": {"this_property": ["r²SCAN single point with electric field gradients, 2 runs (12 atoms): 12 s (540 k-points) and 26 s (960 k-points) on 16 vCPUs (AMD EPYC).", "r²SCAN single point (12 atoms, 540 k-points): 22 s on 16 vCPUs (AMD EPYC).", "Together these used 16 vCPU-minutes."]}}